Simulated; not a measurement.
{"formula": "Ca3P3N7", "space_group": "P2/c", "property": "band gap under pressure", "method": {"name": "r²SCAN, from cells of slightly less and more volume with the shape and atoms relaxed, at 0 K", "program": "dft", "known_error": "In our tests of r²SCAN on nine mostly stiff crystals without moments, the gap's dE/d ln V was on average 1.0 eV from the measured one and its dE/dP 7 meV per GPa, though a soft crystal's error per GPa can be many times that."}, "notes": ["The remaining notes are on the crystal's structure and ground state.", "The gap in r²SCAN is typically 20 to 30% too narrow, by our tests."], "caution": "Some of these results are doubtful; see the notes after them.", "structure": {"cell": {"a": 6.635, "b": 7.141, "c": 7.005, "beta": 104.67}, "sites": [["Ca", "2e", 0, 0.0276, 0.25], ["Ca", "4g", 0.2328, 0.4011, 0.935], ["P", "2f", 0.5, 0.1419, 0.25], ["P", "4g", 0.3197, 0.2102, 0.5754], ["N", "2f", 0.5, 0.6954, 0.25], ["N", "4g", 0.0969, 0.2886, 0.5728], ["N", "4g", 0.3192, 0.0196, 0.0976], ["N", "4g", 0.3791, 0.2805, 0.3684]], "relaxed_in": "r²SCAN", "starting_structure": "a guess, made by putting other elements into another crystal's structure, and relaxing or resizing it with learned potentials"}, "values": {"gap_slope_with_pressure_meV_per_GPa": -0.8, "gap_slope_with_log_volume_eV": 0.08, "least_direct_gap_slope_with_log_volume_eV": -1.66, "hydrostatic_bulk_modulus_GPa": 97.1}, "ground_state": {"method": "r²SCAN", "program": "dft", "energy_above_hull_meV_per_atom": 16, "band_gap_eV": 3.67, "magnetic_order": "none"}, "notes_on_the_results": {"notes": ["With 2% less and more volume (steps of 0.02 in ln V), and the shape and atoms relaxed, the pressure changes by +2.05 and −1.83 GPa, which is a bulk modulus of 97.1 GPa. Each 1% of volume changes a by 0.09%, b by 0.40% and c by 0.43%, and the angles too.", "The r²SCAN gap changes by −2 meV when squeezed and by +1 meV when stretched, so dE/d ln V is 0.08 eV and dE/dP is −0.8 meV per GPa.", "The least direct gap changes by +30 meV when squeezed and by −36 meV when stretched, so its dE/d ln V is −1.66 eV and its dE/dP is 17.1 meV per GPa.", "A slope of under 1 eV in the volume is within the method's error, so even its sign is unsure."]}, "run_times": {"this_property": ["r²SCAN relaxation in a fixed cell, 7 runs (26 atoms, 126 k-points): from 15 s (2 steps) to 36 s (7 steps) on 16 vCPUs (AMD EPYC), summing to 3.0 min.", "r²SCAN single point with band energies, 3 runs (26 atoms, 36 k-points, bands at 57 k-points): 11 to 15 s each on 16 vCPUs (AMD EPYC), summing to 37 s.", "Together these used 58 vCPU-minutes."]}}